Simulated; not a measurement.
{"formula": "BaAu3Ga2", "space_group": "Cmcm", "property": "optical response and colour of a metal", "method": {"name": "r²SCAN", "program": "dft", "known_error": "In our tests on 21 metals, its reflectance near 633 nm missed the measured one by 4 percentage points in the median, but by 19 to 28 in copper, TiN and AuAl₂, and in an earlier test by 38 in VN."}, "notes": ["The spectrum is that of independent particles, without local fields or spin–orbit coupling. The free electrons' damping isn't calculated, but taken as 0.1 eV. The transitions between bands are smeared by 0.1 eV, and their lifetimes, which would smooth peaks and dips, are left out.", "A reflectance is a flat surface's at normal incidence, and the colour is that of its mirror reflection in daylight. They and ε are means over polarisations. The film is free-standing and has that mean ε, and the sunlight is AM1.5G. The sphere is far smaller than the wavelength, and a value for a range is a mean over photon energy.", "r²SCAN puts the filled d bands of Au too high, so any transitions from them begin too low, in a true metal by some tenths of an eV.", "The lowest plasmon is taken as the first energy at which ε₁ rises through zero with an ε₂ under 2, or under 5 if that zero is sharp. The strongest peak of energy loss can lie far higher. Over 8 eV ε₁ often grazes zero, so the plasmon can be many eV wide, and another zero could have counted. Its energy hasn't been tested against measurement."], "structure": {"cell": {"a": 10.988, "b": 8.527, "c": 5.643}, "sites": [["Ba", "4c", 0, 0.1757, 0.25], ["Au", "4c", 0, 0.5814, 0.25], ["Au", "8g", 0.1919, 0.7961, 0.25], ["Ga", "8e", 0.3041, 0, 0]], "relaxed_in": "r²SCAN", "starting_structure": "a calculated one from the Alexandria database"}, "values": {"unscreened_plasma_energy_of_free_electrons_eV": 3.61, "least_unscreened_plasma_energy_over_polarisations_eV": 2.87, "polarisation_of_plasmon_and_onset": "along c", "lowest_plasmon_eV": 9.68, "interband_onset_eV": null, "reflectance_percent": {"450 nm": 50, "550 nm": 54, "633 nm": 56, "650 nm": 56}, "permittivity_at_633_nm": {"ε1": -3.4, "ε2": 20}, "interband_ε2": {"0.5 eV": 67, "0.75 eV": 41, "1 eV": 38, "1.25 eV": 31, "1.5 eV": 22, "2 eV": 19, "3 eV": 11, "5 eV": 5.2}, "plasmonic_quality_−ε1/ε2_at_633_nm": 0.17, "colour_CIELAB": {"L*": 79, "a*": 0, "b*": 4, "C*": 4}, "sunlight_absorbed_by_an_opaque_piece_percent": 39, "daylight_through_a_10_nm_film_percent": 27, "width_of_hyperbolic_range_eV": 0.0, "absorption_of_a_small_sphere_in_water_um2_per_um3": {"400 to 700 nm": 19, "700 to 1350 nm": 5.5}, "mean_interband_ε2_from_800_to_2500_nm": 37}, "ground_state": {"method": "r²SCAN", "program": "dft", "energy_above_hull_meV_per_atom": 0, "magnetic_order": "none"}, "notes_on_the_results": {"notes": ["The free electrons' plasma energy is 3.61 eV (2.9 along a, 3.7 along b and 4.1 along c). The plasmon is given for light polarised along c, where the crystal conducts best. That polarisation's ε₁ first rises through zero at 1.40 eV, but with an ε₂ of 22 that is too damped to count as a plasmon. The lowest zero that is sharp, or has little loss, is the plasmon at 9.68 eV.", "For light polarised along c, the ε₂ of the transitions between bands is already over 1 at 0.3 eV, the lowest energy that is looked at, so no onset is given. A clear window, in which it stays under 1 just above the plasmon, is looked for only where the plasmon lies under 5 eV.", "At 633 nm, depending on the polarisation, it reflects 56% along a, 52% along b and 61% along c, a contrast of 10 points by the unrounded values.", "The absorption of a small sphere of it in water has no strong, clear peak between 0.5 and 5 eV, but rises to 98 μm² per μm³ by 5 eV. The sphere's plasmon needs ε₁ near −3.5 and a small ε₂.", "From 0.58 eV to 1.14 eV, ε₁ is negative for one polarisation and positive for another, and that is the widest of several such stretches. But to count as hyperbolic it has to be larger in size than ε₂ in both, and no such range is 0.05 eV wide. Within that stretch it comes nearest at 0.88 eV, where ε is 22 + 36i along a, −21 + 47i along b and −25 + 35i along c."]}, "run_times": {"this_property": ["r²SCAN single point with independent-particle optics (12 atoms, 240 k-points, 120-point k-mesh for the optics, 179 bands, k·p interpolation between the k-points): 1.9 min on 4 vCPUs (AMD EPYC)."]}}